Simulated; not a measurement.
{"material": "Mo₀.₇₅W₀.₂₅Te₂ on InSe", "family": "stacked monolayers of unlike semiconductors", "design": {"first": "InSe", "second": "Mo0.75W0.25Te2"}, "what": "The band offsets of one monolayer on another. The barrier for an electron is the second sheet's conduction edge less the first's, and for a hole the first's valence edge less the second's. Where a sheet's two faces are of different elements, the one named last faces the other sheet. A polar sheet's free structure may be given either way up. No sheet's stability was tested. Structures are Cartesian, in Å.", "method": "Each free sheet is relaxed in r²SCAN+rVV10 within its structure type, after a rough relaxation in PBEsol. Its band edges against the vacuum are HSE06's, with r²SCAN's shift by spin–orbit coupling. A slightly strained common cell, relaxed in r²SCAN+rVV10, adds the dipole that joining makes. It stands for a twisted or incommensurate stack, on which the spacing and binding depend. The sheets' mixing of states and screening of each other are left out, as are excitons, and an alloy is one ordered cell. All is in VASP, without spin polarisation.", "check_against_measurements": {"summary": "No barrier for electrons was scored against a measurement in this family. Five between dichalcogenides of Mo, W or Pt were missed by 0.07 eV on average (Baranowski 2017, Li 2021, Catanzaro 2023, Zhao 2024, Zhang 2025). The one that was found for another sheet, from MoS₂ into BN, is converted from two measurements for holes that disagree (Xing 2020, Huberich 2026), and the calculation is 1.3 eV under their mean. The barrier for holes failed its check, mostly through doubtful measurements that it missed by up to 2.8 eV, as from WSe₂ into SnS₂ (Zribi 2019). It was 0.4 to 0.5 eV too small into BN from three dichalcogenides (Ulstrup 2019, Sushko 2020, Magorrian 2022), and 0.4 too large from MoSe₂ into PbI₂ (Xiao 2020). From WS₂ into GaS it is 0.97 eV, against 0.58 for stoichiometric GaS and 0.92 for a sulphur-poor film (Lu 2021). The least change below is a guess from those misses. No binding energy was checked.", "properties": {"barrier for electrons": {"bar": "unchecked", "least_change_taken_as_resolved": "0.6 eV"}}, "failed": {"barrier for holes": "an error in a change of 1.12 eV, against a bar of 0.35 and 1.07 for predicting no change, mostly through three doubtful measurements among nine"}}, "warnings": ["The telluride alloy is in its prismatic form. Grown crystals with over about 8% of W are distorted semimetals instead (Rhodes et al., arXiv:1610.02480)."], "caution": "Some of these results are doubtful; see the notes after them.", "first": {"name": "InSe", "formula": "InSe", "structure_type": "like GaSe, with pairs of bonded cations", "edges_against_the_facing_vacuum_eV": {"r2SCAN": {"valence": -6.247, "conduction": -4.191}, "HSE06": {"valence": -6.51, "conduction": -4.098}, "HSE06_with_spin_orbit_shift": {"valence": -6.481, "conduction": -4.092}}, "edges_in_this_cell's_zone": ["0.26 Å⁻¹ from Γ", "Γ"], "gap_eV": 2.388, "least_direct_gap_eV": 2.426, "vacuum_rise_from_far_to_facing_side_eV": 0.0, "before_relaxing": {"symbols": ["Se", "In", "In", "Se"], "cell": [[4.0348, 0.0, 0.0], [-2.0174, 3.494239, 0.0], [0.0, 0.0, 19.238218]], "positions": [[0.0, 2.329493, 7.0], [0.0, 0.0, 8.199109], [0.0, 0.0, 11.039109], [0.0, 2.329493, 12.238218]]}, "relaxed": {"symbols": ["Se", "In", "In", "Se"], "cell": [[4.011502, 0.0, 0.0], [-2.005751, 3.474063, 0.0], [0.0, 0.0, 19.338105]], "positions": [[-0.0, 2.316042, 7.0], [-0.0, 0.0, 8.276036], [-0.0, 0.0, 11.062069], [-0.0, 2.316042, 12.338105]]}}, "second": {"name": "Mo0.75W0.25Te2", "formula": "Mo3WTe8", "structure_type": "trigonal prisms, with the metals ordered in a 2×2 cell", "edges_against_the_facing_vacuum_eV": {"r2SCAN": {"valence": -4.986, "conduction": -3.826}, "HSE06": {"valence": -5.167, "conduction": -3.675}, "HSE06_with_spin_orbit_shift": {"valence": -5.002, "conduction": -3.675}}, "edges_in_this_cell's_zone": ["K", "K"], "gap_eV": 1.328, "least_direct_gap_eV": 1.328, "vacuum_rise_from_far_to_facing_side_eV": 0.0, "before_relaxing": {"symbols": ["Te", "Mo", "Te", "Te", "Mo", "Te", "Te", "Mo", "Te", "Te", "W", "Te"], "cell": [[7.1788, 0.0, 0.0], [-3.5894, 6.217023, 0.0], [0.0, 0.0, 17.58497]], "positions": [[0.0, 2.072341, 7.0], [0.0, 0.0, 8.792485], [0.0, 2.072341, 10.58497], [-1.7947, 5.180853, 7.0], [-1.7947, 3.108512, 8.792485], [-1.7947, 5.180853, 10.58497], [3.5894, 2.072341, 7.0], [3.5894, 0.0, 8.792485], [3.5894, 2.072341, 10.58497], [1.7947, 5.180853, 7.0], [1.7947, 3.108512, 8.792485], [1.7947, 5.180853, 10.58497]]}, "relaxed": {"symbols": ["Te", "Mo", "Te", "Te", "Mo", "Te", "Te", "Mo", "Te", "Te", "W", "Te"], "cell": [[7.085791, 0.0, 0.0], [-3.542896, 6.136475, 0.0], [0.0, 0.0, 17.594649]], "positions": [[-0.000804, 2.045028, 7.001864], [-3.540286, 6.134969, 8.797324], [-0.000804, 2.045028, 10.592785], [-1.771448, 5.113729, 7.0], [-1.771448, 3.071251, 8.797324], [-1.771448, 5.113729, 10.594649], [3.543699, 2.045028, 7.001864], [-0.00261, 6.134969, 8.797324], [3.543699, 2.045028, 10.592785], [1.771448, 5.114657, 7.001864], [1.771448, 3.068238, 8.797324], [1.771448, 5.114657, 10.592785]]}}, "alignment": "type II, with electrons in InSe and holes in Mo₀.₇₅W₀.₂₅Te₂, 0.98 eV apart", "barriers_from_first_into_second_eV": {"electron": 0.351, "hole": -1.411}, "stack": {"principal_strains": [[-0.01, -0.01], [0.0104, 0.0104]], "spacing_A": 3.679, "rigid_binding_meV_per_A2": 14.16, "rise_of_second_sheet_by_the_dipole_eV": -0.067, "before_relaxing": {"symbols": ["Se", "In", "In", "Se", "Se", "In", "In", "Se", "Se", "In", "In", "Se", "Se", "In", "In", "Se", "Se", "In", "In", "Se", "Se", "In", "In", "Se", "Se", "In", "In", "Se", "Se", "In", "In", "Se", "Se", "In", "In", "Se", "Se", "In", "In", "Se", "Se", "In", "In", "Se", "Se", "In", "In", "Se", "Se", "In", "In", "Se", "Te", "Mo", "Te", "Te", "Mo", "Te", "Te", "Mo", "Te", "Te", "W", "Te", "Te", "Mo", "Te", "Te", "Mo", "Te", "Te", "Mo", "Te", "Te", "W", "Te", "Te", "Mo", "Te", "Te", "Mo", "Te", "Te", "Mo", "Te", "Te", "W", "Te", "Te", "Mo", "Te", "Te", "Mo", "Te", "Te", "Mo", "Te", "Te", "W", "Te"], "cell": [[14.318375, 0.0, 0.0], [7.159187, 12.400076, 0.0], [0.0, 0.0, 26.361754]], "positions": [[12.666254, 9.85647, 7.0], [11.014134, 11.446224, 8.276036], [11.014134, 11.446224, 11.062069], [12.666254, 9.85647, 12.338105], [16.521201, 8.902618, 7.0], [14.869081, 10.492372, 8.276036], [14.869081, 10.492372, 11.062069], [16.521201, 8.902618, 12.338105], [6.057774, 7.948766, 7.0], [18.724028, 9.53852, 8.276036], [18.724028, 9.53852, 11.062069], [6.057774, 7.948766, 12.338105], [9.912721, 6.994914, 7.0], [8.2606, 8.584668, 8.276036], [8.2606, 8.584668, 11.062069], [9.912721, 6.994914, 12.338105], [13.767668, 6.041063, 7.0], [12.115547, 7.630816, 8.276036], [12.115547, 7.630816, 11.062069], [13.767668, 6.041063, 12.338105], [3.30424, 5.087211, 7.0], [15.970494, 6.676964, 8.276036], [15.970494, 6.676964, 11.062069], [3.30424, 5.087211, 12.338105], [7.159187, 4.133359, 7.0], [5.507067, 5.723112, 8.276036], [5.507067, 5.723112, 11.062069], [7.159187, 4.133359, 12.338105], [11.014134, 3.179507, 7.0], [9.362014, 4.76926, 8.276036], [9.362014, 4.76926, 11.062069], [11.014134, 3.179507, 12.338105], [14.869081, 2.225655, 7.0], [13.216961, 3.815408, 8.276036], [13.216961, 3.815408, 11.062069], [14.869081, 2.225655, 12.338105], [4.405654, 1.271803, 7.0], [2.753533, 2.861556, 8.276036], [2.753533, 2.861556, 11.062069], [4.405654, 1.271803, 12.338105], [8.260601, 0.317951, 7.0], [6.608481, 1.907704, 8.276036], [6.608481, 1.907704, 11.062069], [8.260601, 0.317951, 12.338105], [19.274735, 11.764174, 7.0], [10.463428, 0.953852, 8.276036], [10.463428, 0.953852, 11.062069], [19.274735, 11.764174, 12.338105], [8.811307, 10.810322, 7.0], [0.0, 0.0, 8.276036], [0.0, 0.0, 11.062069], [8.811307, 10.810322, 12.338105], [5.679391, 5.337636, 19.35989], [11.046144, 6.368515, 17.56443], [5.679391, 5.337636, 15.768969], [9.258984, 5.336698, 19.361754], [7.471824, 6.368515, 17.56443], [9.258984, 5.336698, 15.767105], [3.888782, 2.23621, 19.35989], [9.258985, 3.273063, 17.56443], [3.888782, 2.23621, 15.768969], [7.469999, 2.23621, 19.35989], [5.679391, 3.270018, 17.56443], [7.469999, 2.23621, 15.768969], [12.838578, 5.337636, 19.35989], [18.205332, 6.368515, 17.56443], [12.838578, 5.337636, 15.768969], [16.418171, 5.336698, 19.361754], [14.631011, 6.368515, 17.56443], [16.418171, 5.336698, 15.767105], [11.047969, 2.23621, 19.35989], [16.418172, 3.273063, 17.56443], [11.047969, 2.23621, 15.768969], [14.629186, 2.23621, 19.35989], [12.838578, 3.270018, 17.56443], [14.629186, 2.23621, 15.768969], [9.258984, 11.537674, 19.35989], [14.625738, 12.568553, 17.56443], [9.258984, 11.537674, 15.768969], [12.838577, 11.536736, 19.361754], [11.051417, 12.568553, 17.56443], [12.838577, 11.536736, 15.767105], [7.468375, 8.436248, 19.35989], [12.838578, 9.473101, 17.56443], [7.468375, 8.436248, 15.768969], [11.049592, 8.436248, 19.35989], [9.258984, 9.470056, 17.56443], [11.049592, 8.436248, 15.768969], [16.418171, 11.537674, 19.35989], [21.784925, 12.568553, 17.56443], [16.418171, 11.537674, 15.768969], [19.997764, 11.536736, 19.361754], [18.210605, 12.568553, 17.56443], [19.997764, 11.536736, 15.767105], [14.627563, 8.436248, 19.35989], [19.997765, 9.473101, 17.56443], [14.627563, 8.436248, 15.768969], [18.208779, 8.436248, 19.35989], [16.418171, 9.470056, 17.56443], [18.208779, 8.436248, 15.768969]]}, "relaxed": {"symbols": ["Se", "In", "In", "Se", "Se", "In", "In", "Se", "Se", "In", "In", "Se", "Se", "In", "In", "Se", "Se", "In", "In", "Se", "Se", "In", "In", "Se", "Se", "In", "In", "Se", "Se", "In", "In", "Se", "Se", "In", "In", "Se", "Se", "In", "In", "Se", "Se", "In", "In", "Se", "Se", "In", "In", "Se", "Se", "In", "In", "Se", "Te", "Mo", "Te", "Te", "Mo", "Te", "Te", "Mo", "Te", "Te", "W", "Te", "Te", "Mo", "Te", "Te", "Mo", "Te", "Te", "Mo", "Te", "Te", "W", "Te", "Te", "Mo", "Te", "Te", "Mo", "Te", "Te", "Mo", "Te", "Te", "W", "Te", "Te", "Mo", "Te", "Te", "Mo", "Te", "Te", "Mo", "Te", "Te", "W", "Te"], "cell": [[14.318375, 0.0, 0.0], [7.159187, 12.400076, 0.0], [0.0, 0.0, 26.622757]], "positions": [[12.665439, 9.855418, 7.002044], [11.014293, 11.446995, 8.296979], [11.01545, 11.442946, 11.075872], [12.666075, 9.852629, 12.380248], [16.520848, 8.904167, 7.002021], [14.867397, 10.49343, 8.296584], [14.869112, 10.493452, 11.078641], [16.520478, 8.904722, 12.380029], [6.057765, 7.948776, 7.0], [18.725372, 9.536842, 8.297189], [18.721239, 9.53679, 11.075913], [6.053973, 7.948052, 12.377754], [9.912669, 6.995589, 7.001183], [8.260785, 8.583478, 8.297107], [8.258263, 8.581182, 11.075033], [9.912495, 6.994612, 12.379569], [13.769268, 6.040882, 7.002165], [12.115121, 7.628462, 8.296405], [12.113441, 7.631946, 11.076909], [13.774727, 6.044344, 12.373727], [3.303965, 5.086707, 7.001389], [15.973208, 6.677922, 8.296199], [15.97298, 6.677027, 11.076234], [3.31085, 5.085549, 12.375461], [7.158951, 4.133113, 7.000347], [5.506724, 5.722789, 8.29621], [5.50759, 5.723448, 11.075354], [7.159753, 4.133806, 12.379185], [11.013751, 3.179587, 7.000577], [9.36139, 4.770605, 8.296023], [9.361332, 4.771756, 11.07505], [11.014828, 3.186627, 12.370353], [14.869754, 2.226675, 7.00193], [13.215007, 3.815352, 8.296289], [13.217328, 3.81885, 11.07328], [14.872347, 2.224971, 12.359971], [4.405498, 1.271284, 7.00073], [2.753934, 2.862256, 8.296308], [2.758367, 2.861583, 11.07341], [4.406801, 1.26477, 12.37291], [8.260688, 0.317677, 7.001691], [6.608918, 1.907678, 8.296194], [6.6095, 1.906981, 11.076091], [8.257052, 0.320953, 12.379352], [19.272703, 11.764301, 7.001627], [10.462237, 0.953936, 8.296596], [10.460172, 0.955772, 11.074723], [19.267875, 11.767731, 12.367202], [8.81178, 10.80862, 7.001418], [-0.000364, -0.000592, 8.29348], [-0.001329, -0.002978, 11.072822], [8.806419, 10.803504, 12.368681], [5.679747, 5.337962, 19.615034], [11.042904, 6.368733, 17.833475], [5.677341, 5.339349, 16.047146], [9.258335, 5.336746, 19.617891], [7.472897, 6.367836, 17.831368], [9.258712, 5.333063, 16.045493], [3.89092, 2.23791, 19.618371], [9.257942, 3.272527, 17.833976], [3.884941, 2.243673, 16.057459], [7.469566, 2.236294, 19.615356], [5.68014, 3.272264, 17.833019], [7.469114, 2.234809, 16.048151], [12.837138, 5.338908, 19.618095], [3.885419, 6.368371, 17.832778], [12.832405, 5.33248, 16.056196], [16.417974, 5.338929, 19.620213], [14.628133, 6.369172, 17.835187], [16.409926, 5.338251, 16.052465], [11.046307, 2.235446, 19.619329], [2.098917, 3.277036, 17.841182], [11.049172, 2.227467, 16.060439], [14.628811, 2.237352, 19.62219], [12.834546, 3.269534, 17.842319], [14.625561, 2.236428, 16.071136], [9.2615, 11.536896, 19.619737], [7.467454, 0.167731, 17.832439], [9.263691, 11.545247, 16.061914], [12.840276, 11.536751, 19.618383], [3.896153, 0.171636, 17.837622], [12.839881, 11.541283, 16.045767], [7.469943, 8.435361, 19.616234], [12.838932, 9.475544, 17.831858], [7.474875, 8.439288, 16.051069], [11.050095, 8.436773, 19.61559], [9.261364, 9.471297, 17.835389], [11.050525, 8.439282, 16.048306], [16.417493, 11.535726, 19.61619], [0.30878, 0.167658, 17.844616], [16.42233, 11.532659, 16.049882], [19.997871, 11.534699, 19.622757], [11.05294, 0.16396, 17.83907], [20.005795, 11.534551, 16.061387], [14.627596, 8.437221, 19.615103], [5.681511, 9.471025, 17.836256], [14.625636, 8.435992, 16.046412], [18.208208, 8.435676, 19.615761], [16.418434, 9.467922, 17.832425], [18.210586, 8.435929, 16.048897]]}}, "notes_on_the_results": {"warnings": ["One barrier is too near zero for this method to settle the type of alignment."]}, "run_times": ["r²SCAN+rVV10 relaxation of a free sheet in VASP, on 8×8 k-points (4 atoms): 367 s on 16 vCPUs (AMD EPYC).", "r²SCAN and HSE06 bands of a free sheet in VASP, on 12×12 k-points (4 atoms): 353 s on 16 vCPUs (AMD EPYC).", "r²SCAN bands of a free sheet with spin–orbit coupling in VASP, on 24×24 k-points (4 atoms): 667 s on 16 vCPUs (AMD EPYC).", "r²SCAN+rVV10 relaxation of a free sheet in VASP, on 5×5 k-points (12 atoms): 1,678 s on 16 vCPUs (AMD EPYC).", "r²SCAN and HSE06 bands of a free sheet in VASP, on 6×6 k-points (12 atoms): 240 s on 60 vCPUs (AMD EPYC).", "r²SCAN bands of a free sheet with spin–orbit coupling in VASP, on 6×6 k-points (12 atoms): 184 s on 60 vCPUs (Intel Xeon).", "r²SCAN+rVV10 search for the stack's spacing in VASP, on 2×2 k-points (100 atoms): 6,181 s on 60 vCPUs (AMD EPYC).", "r²SCAN+rVV10 relaxation of the stack in VASP, on 2×2 k-points (100 atoms): 5,553 s on 60 vCPUs (AMD EPYC).", "r²SCAN+rVV10 energy and dipole of the stack in VASP, on 2×2 k-points (100 atoms): 4,137 s on 60 vCPUs (AMD EPYC).", "r²SCAN+rVV10 energy and dipole of the stack's lower sheet in VASP, on 2×2 k-points (52 atoms): 685 s on 60 vCPUs (Intel Xeon).", "r²SCAN+rVV10 energy and dipole of the stack's upper sheet in VASP, on 2×2 k-points (48 atoms): 622 s on 60 vCPUs (Intel Xeon)."]}